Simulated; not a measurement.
{"formula": "Na2Co(AsO4)(CO3)", "space_group": "P2_1/m", "property": "electric field gradients and quadrupole couplings", "method": {"name": "r²SCAN+U (U = 2.3 eV on Co)", "program": "dft", "known_error": "In our tests on 74 crystals, none a known magnet or with a U, 83 quadrupole couplings lay typically 10% from the measured ones, but small ones can be far off, and in four salts with nearly degenerate d orbitals Fe's Mössbauer splittings were mostly 1.6 to 3 times too large."}, "notes": ["The gradients are for atoms at rest. Vzz is the tensor's principal value of largest size. A coupling is the size of eQVzz/h, for the isotope's tabulated quadrupole moment Q (Stone, IAEA, INDC(NDS)-0833, 2021). A site's number counts its element's sites in the structure's order.", "The remaining notes are on the crystal's structure and ground state.", "In a compound of low-spin Fe, Co or Ni without moments, the gap in r²SCAN+U can be too wide as well as too narrow."], "caution": "Some of these results are doubtful; see the notes after them.", "values": {"sites": {"Na": {"Vzz_1e21_V_per_m2": 1.35, "asymmetry": 0.49, "isotope": "23Na", "quadrupole_coupling_size_MHz": 3.4, "highest_NQR_line_MHz": 1.77}, "Co": {"Vzz_1e21_V_per_m2": -1.75, "asymmetry": 0.04, "isotope": "59Co", "quadrupole_coupling_size_MHz": 17.8, "highest_NQR_line_MHz": 3.8}, "C": {"Vzz_1e21_V_per_m2": 2.8, "asymmetry": 0.45}, "As": {"Vzz_1e21_V_per_m2": -1.63, "asymmetry": 0.89, "Vzz_axis": "along b", "isotope": "75As", "quadrupole_coupling_size_MHz": 12.3, "highest_NQR_line_MHz": 6.89}, "O1": {"Vzz_1e21_V_per_m2": 13.6, "asymmetry": 0.39, "isotope": "17O", "quadrupole_coupling_size_MHz": 8.43, "highest_NQR_line_MHz": 2.46}, "O2": {"Vzz_1e21_V_per_m2": 10.2, "asymmetry": 0.45, "isotope": "17O", "quadrupole_coupling_size_MHz": 6.33, "highest_NQR_line_MHz": 1.83}, "O3": {"Vzz_1e21_V_per_m2": 12.8, "asymmetry": 0.64, "isotope": "17O", "quadrupole_coupling_size_MHz": 7.93, "highest_NQR_line_MHz": 2.23}, "O4": {"Vzz_1e21_V_per_m2": -11.7, "asymmetry": 0.85, "isotope": "17O", "quadrupole_coupling_size_MHz": 7.23, "highest_NQR_line_MHz": 1.96}, "O5": {"Vzz_1e21_V_per_m2": 9.75, "asymmetry": 0.56, "isotope": "17O", "quadrupole_coupling_size_MHz": 6.04, "highest_NQR_line_MHz": 1.72}, "O6": {"Vzz_1e21_V_per_m2": 13.8, "asymmetry": 0.41, "isotope": "17O", "quadrupole_coupling_size_MHz": 8.52, "highest_NQR_line_MHz": 2.48}}}, "structure": {"cell": {"a": 5.174, "b": 6.442, "c": 8.911, "beta": 92.31}, "sites": [["Na", "4f", 0.2353, -0.0086, 0.2689], ["Co", "2e", 0.7901, 0.25, 0.1612], ["C", "2e", 0.7149, 0.25, 0.4175], ["As", "2e", 0.2864, 0.25, 0.9275], ["O", "2e", 0.1377, 0.25, 0.0917], ["O", "2e", 0.5326, 0.25, 0.311], ["O", "2e", 0.6138, 0.25, 0.9624], ["O", "2e", 0.6747, 0.25, 0.5532], ["O", "2e", 0.9424, 0.25, 0.3598], ["O", "4f", 0.2, 0.0465, 0.8176]], "relaxed_in": "r²SCAN+U (U = 2.3 eV on Co)", "starting_structure": "a calculated one from the Materials Project"}, "ground_state": {"method": "r²SCAN+U", "program": "dft", "energy_above_hull_meV_per_atom": 4, "magnetic_order": "none"}, "notes_on_the_results": {"notes": ["By Löwdin's projections, As's p orbital along the axis of Vzz holds 0.69 electrons, and the two across it 0.66 each on average. These counts move charge from anions to cations, so they compare only between sites with like neighbours, and to about 0.03 electron. In our tests an imbalance of under 0.2 electron followed the gradient poorly.", "Where the asymmetry is near 1, Vzz's sign and axis say little."]}, "run_times": {"this_property": ["r²SCAN+U single point with electric field gradients (24 atoms, 120 k-points): 16 s on 16 vCPUs (Intel Xeon).", "r²SCAN+U single point (24 atoms, 120 k-points): 12 s on 16 vCPUs (AMD EPYC).", "Together these used 7.5 vCPU-minutes."]}}